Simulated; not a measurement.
{"formula": "C19H16N4S", "space_group": "P-1", "property": "band gap", "method": {"name": "HSE06, without phonons or spin–orbit coupling, but for the values that name the coupling", "program": "dft", "known_error": ""}, "notes": ["Coordinates of k are in the reciprocal axes of the conventional cell."], "values": {"band_gap_eV": 2.3, "gap_type": "direct", "valence_top_at": "zone-boundary point k = (−0.5, 0.5, 0.5)", "conduction_bottom_at": "zone-boundary point k = (−0.5, 0.5, 0.5)", "least_direct_gap_eV": 2.3, "band_gap_with_spin_orbit_eV": 2.3}, "structure": {"cell": {"a": 8.809, "b": 8.992, "c": 10.876, "alpha": 105.61, "beta": 106.19, "gamma": 101.03}, "sites": [["C", "2i", 0.0243, 0.4545, 0.2782], ["C", "2i", 0.0135, 0.7126, 0.2392], ["C", "2i", 0.0591, 0.7582, 0.6526], ["C", "2i", 0.0658, 0.3917, 0.3854], ["C", "2i", 0.0901, 0.8732, 0.5915], ["C", "2i", 0.1057, 0.6111, 0.2776], ["C", "2i", 0.0935, 0.8683, 0.253], ["C", "2i", 0.1671, 0.7821, 0.7839], ["C", "2i", 0.1898, 0.6486, 0.958], ["C", "2i", 0.1904, 0.1757, 0.0991], ["C", "2i", 0.2243, 0.0097, 0.6642], ["C", "2i", 0.2785, 0.668, 0.3278], ["C", "2i", 0.2649, 0.9248, 0.3057], ["C", "2i", 0.3003, 0.9187, 0.8578], ["C", "2i", 0.3274, 0.0331, 0.796], ["C", "2i", 0.3529, 0.3013, 0.1617], ["C", "2i", 0.3571, 0.8239, 0.3422], ["C", "2i", 0.3788, 0.5046, 0.6942], ["C", "2i", 0.4187, 0.4085, 0.1083], ["H", "2i", 0.01, 0.8565, 0.4904], ["H", "2i", 0.0211, 0.9473, 0.2268], ["H", "2i", 0.1202, 0.327, 0.7929], ["H", "2i", 0.1165, 0.5467, 0.9717], ["H", "2i", 0.1185, 0.1887, 0.0052], ["H", "2i", 0.12, 0.1857, 0.1679], ["H", "2i", 0.2034, 0.0537, 0.0739], ["H", "2i", 0.1955, 0.7595, 0.0337], ["H", "2i", 0.2474, 0.1024, 0.6197], ["H", "2i", 0.3141, 0.6373, 0.9726], ["H", "2i", 0.3273, 0.0475, 0.3194], ["H", "2i", 0.3499, 0.5899, 0.3572], ["H", "2i", 0.3791, 0.935, 0.9594], ["H", "2i", 0.3607, 0.4094, 0.0066], ["H", "2i", 0.4291, 0.1427, 0.8502], ["H", "2i", 0.4906, 0.8675, 0.3828], ["N", "2i", 0.1144, 0.6517, 0.8225], ["N", "2i", 0.2011, 0.4736, 0.4966], ["N", "2i", 0.2329, 0.4126, 0.5915], ["N", "2i", 0.4322, 0.4816, 0.8108], ["S", "2i", 0.4874, 0.3356, 0.3227]], "relaxed_in": "r²SCAN+rVV10", "starting_structure": "a measured one from the Crystallography Open Database"}, "ground_state": {"method": "r²SCAN+rVV10", "program": "dft", "energy_above_hull_meV_per_atom": 228, "band_gap_eV": 1.73, "magnetic_order": "none"}, "notes_on_the_results": {"notes": ["The conduction bands are as low at a point near k = (0.4, 0.23, −0.31), to within 0.01 eV.", "Spin–orbit coupling doesn't change the gap in r²SCAN on this structure, and so is taken not to change HSE06's.", "The remaining notes are on the crystal's structure and ground state.", "Its volume ends 7% smaller than in the measured structure from which it began. The calculation leaves out thermal and zero-point expansion."]}, "run_times": {"this_property": ["HSE06 single point with band energies (80 atoms, 12 k-points, bands at 5 k-points): 64 s on 32 vCPUs (Intel Xeon).", "r²SCAN single point, 2 runs (80 atoms): 15 s (18 k-points) and 53 s (72 k-points) on 16 vCPUs (Intel Xeon).", "r²SCAN single point with band energies, 3 runs (80 atoms, 18 k-points): from 32 s (bands at 15 k-points) to 71 s (bands at 70 k-points) on 16 vCPUs (Intel Xeon), summing to 2.5 min.", "r²SCAN+SOC single point with band energies (80 atoms, 18 k-points, with a search for the band edges over many further k-points): 65 s on 16 vCPUs (Intel Xeon).", "Together these used 1.8 vCPU-hours.", "Of these, the runs added for a study of the band edges with spin–orbit coupling (methods run: r²SCAN, r²SCAN+SOC) used 76 vCPU-minutes.", "A calculation may also rest on runs that weren't added for it."]}}